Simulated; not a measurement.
{"formula": "CaZn2Sb2", "space_group": "P-3m1", "property": "surface energy and band edges", "of": {"face": "(0 0 0 1)", "termination": "Zn, with Sb at 0.82 Å beneath it as cut"}, "method": {"name": "r²SCAN+rVV10 on a slab, with HSE06 for the band edges that are marked so", "program": "dft", "known_error": "In our tests on ten faces, ionisation energies were on average 0.4 eV off in HSE06 and 0.8 in r²SCAN, and up to 1.1 and 1.7 too low (MgO), and seven faces' affinities 0.3 and 0.4 eV off on average, and up to 0.9 and 1.2; the surface energy is untested."}, "notes": ["The cut breaks 11.8 Zn–Sb (2.77 Å) bonds per nm², besides 17.7 Zn–Zn (3.21 Å) contacts, for the two new faces together.", "The slab is bare and stoichiometric. A learned potential (PET-OMat) chose its cut and starting positions, from which r²SCAN+rVV10 relaxed it, with its middle held. A reconstruction may have been missed.", "The remaining notes are on the crystal's structure and ground state.", "With spin–orbit coupling a gap in r²SCAN+rVV10 is usually too narrow, so it needn't be nearer the real one than the gap without."], "caution": "Some of these results are doubtful; see the notes after them.", "values": {"surface_energy_J_per_m2": 0.48, "ionisation_energy_eV": 4.38, "electron_affinity_eV": 4.22, "ionisation_energy_hse06_eV": 4.4, "electron_affinity_hse06_eV": 3.89, "gap_at_face_eV": 0.15, "tensile_surface_stress_averaged_over_directions_N_per_m": -0.1, "outer_atoms_move_out_from_slab_middle_A": {"Zn": -0.39}}, "structure": {"cell": {"a": 4.42, "c": 7.413}, "sites": [["Ca", "1a", 0, 0, 0], ["Zn", "2d", "1/3", "2/3", 0.3684], ["Sb", "2d", "1/3", "2/3", 0.7422]], "relaxed_in": "r²SCAN+rVV10", "starting_structure": "a measured one from the Crystallography Open Database", "slab": {"atoms": 15, "thickness_A": 22.2, "surface_cell": {"a": 4.42, "b": 4.42, "gamma": 120.0}}}, "ground_state": {"method": "r²SCAN+rVV10", "program": "dft", "energy_above_hull_meV_per_atom": 0, "magnetic_order": "none"}, "notes_on_the_results": {"notes": ["The values leave out spin–orbit coupling, which takes the crystal's gap from 0.15 to 0.00 eV, and can move both band edges. If it inverts the bands, the real face may have states that cross the gap.", "The remaining notes are on the crystal's structure and ground state.", "In r²SCAN+rVV10, a gap as narrow as this crystal's is often half the real one, or less."]}, "run_times": {"this_property": ["The learned potential PET-OMat, first guess at the structure, which DFT may not use (5 atoms): 10 s on 4 vCPUs (AMD EPYC).", "The learned potential PET-OMat, screening and relaxations of candidate slabs, 3 runs (at most 128 atoms): from 40 s (1 face) to 3.2 min (12 faces) on 16 vCPUs, summing to 4.6 min.", "r²SCAN+rVV10 relaxation in a fixed cell (10 atoms, 25 k-points, cell with vacuum, 5 steps): 14 s on 4 vCPUs (AMD EPYC).", "r²SCAN+rVV10 relaxation in a fixed cell, 7 runs (cell with vacuum): from 8 s (15 atoms, 25 k-points, 2 steps) to 88 s (80 atoms, 9 k-points, 5 steps) on 16 vCPUs (AMD EPYC), summing to 4.5 min.", "r²SCAN+rVV10 single point, 4 runs: from 8 s (5 atoms, 245 k-points) to 18 s (5 atoms, 280 k-points) on 4 vCPUs (AMD EPYC), summing to 53 s.", "r²SCAN+rVV10 single point, 4 runs: from 9 s (10 atoms, 156 k-points) to 59 s (60 atoms, 12 k-points, cell with vacuum) on 16 vCPUs (AMD EPYC), summing to 1.8 min.", "r²SCAN+rVV10 single point, 3 runs (cell with vacuum): from 8 s (10 atoms, 16 k-points) to 44 s (25 atoms, 8 k-points) on 4 vCPUs (AMD EPYC), summing to 70 s.", "r²SCAN+rVV10 single point, 5 runs (cell with vacuum): from 13 s (30 atoms, 8 k-points) to 72 s (80 atoms, 12 k-points) on 16 vCPUs (AMD EPYC), summing to 3.0 min.", "r²SCAN+rVV10 single point with band energies, 4 runs (cell with vacuum): from 10 s (15 atoms, 49 k-points, bands at 16 k-points) to 2.9 min (80 atoms, 12 k-points, bands at 14 k-points) on 16 vCPUs (AMD EPYC), summing to 5.4 min.", "HSE06 single point (5 atoms, 144 k-points): 12 s on 16 vCPUs (AMD EPYC).", "HSE06 single point with band energies (5 atoms, 144 k-points, bands at 4 k-points): 19 s on 16 vCPUs (AMD EPYC).", "r²SCAN+rVV10 single point with band energies, 2 runs (5 atoms, bands at 1 k-point): 6 s (144 k-points) and 6 s (196 k-points) on 4 vCPUs (AMD EPYC).", "HSE06 single point, 4 runs (cell with vacuum): from 12 s (10 atoms, 16 k-points) to 3.2 min (60 atoms, 4 k-points) on 16 vCPUs (AMD EPYC), summing to 6.2 min.", "Together these used 7.1 vCPU-hours.", "These runs were for 4 cuts of its faces together."]}}